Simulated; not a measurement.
{"formula": "RbH2PO4", "space_group": "I-42d", "property": "relaxed structure and ground state", "method": {"name": "revPBE+D3", "program": "dft", "in_general": "The crystal is relaxed with density functional theory in a plane-wave PAW code, using revPBE+D3, with spin. That is revPBE, a GGA functional, with the D3(BJ) correction for dispersion forces. DFT starts from a learned potential's guess (PET-MAD or PET-OMat) where that lies near the starting structure, and from the starting structure too where the guess goes far. A few collinear magnetic orders are tried wherever a moment survives, and the relaxation keeps the starting symmetry unless such an order lowers it. All this is at 0 K, for perfectly ordered crystals, without zero-point energy, spin–orbit coupling or a Hubbard U.", "caveats": ["In the real crystal, the H of each of the shortest hydrogen bonds lies in one of two places at random. Here it lies midway between them."]}, "values": {"volume_Å3_per_atom": 13.22, "density_g_per_cm3": 2.86, "formation_energy_eV_per_atom": -1.797, "band_gap_eV": 5.79, "least_direct_gap_eV": 5.83, "magnetic_order": "none"}, "structure": {"cell": {"a": 7.58, "c": 7.362}, "sites": [["Rb", "4a", 0, 0, 0], ["H", "8d", 0.3631, 0.25, 0.125], ["P", "4b", 0, 0, 0.5], ["O", "16e", 0.0911, 0.6427, 0.8707]], "relaxed_in": "revPBE+D3", "starting_structure": "a calculated one from the Materials Project", "before_relaxation": {"space_group": "I-42d", "cell": {"a": 7.63, "c": 7.481}, "sites": [["Rb", "4a", 0, 0, 0], ["H", "8d", 0.3651, 0.25, 0.125], ["P", "4b", 0, 0, 0.5], ["O", "16e", 0.0918, 0.6406, 0.8681]]}}, "notes_on_the_results": {"notes": ["Relaxed RbH₂PO₄: space group I-42d, 16 atoms in the primitive cell, 13.22 Å³ per atom, 2.86 g/cm³", "Neighbours: Rb has 8 O (4 at 2.95 and 4 at 3.07 Å). H has 2 O at 1.21 Å (176° apart). P has 4 O at 1.56 Å. O has 1 H at 1.21 Å, 1 P at 1.56 Å and 2 Rb at 2.95 and 3.07 Å.", "Formation energy: −1.797 eV per atom, from bcc Rb (space group Im-3m), H₂ molecules, black P (space group Cmce; measured enthalpies start from red P or else from white P, which lies higher) and O₂ molecules.", "Magnetism: no moments survive from a start with parallel spins.", "Band gap (revPBE+D3): 5.79 eV, indirect, from a point near k = (0.3, 0.3, 0) to Γ. The least direct gap is 5.83 eV, at Γ. Here k is in the reciprocal axes of the conventional cell."]}, "run_times": {"this_calculation": ["The learned potential PET-MAD, first guess at the structure, which DFT may not use (16 atoms): 11 s on 4 vCPUs (AMD EPYC).", "revPBE+D3 single point, 2 runs (16 atoms): 7 s (192 k-points) and 11 s (45 k-points, spin-polarised) on 4 vCPUs.", "revPBE+D3 relaxation (16 atoms, 45 k-points, 7 steps): 28 s on 4 vCPUs (Intel Xeon).", "revPBE+D3 single point with band energies, 2 runs (16 atoms, 45 k-points): 7 s (bands at 10 k-points) and 10 s (bands at 36 k-points) on 4 vCPUs.", "s-dftd3, D3 dispersion energies at several volumes (16 atoms): 1 s on 4 vCPUs (Intel Xeon).", "Together these used 5.0 vCPU-minutes."]}}